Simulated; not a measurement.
{"material": "amorphous Si₀.₇Tm₀.₃O₁.₈₅ on GaN", "family": "amorphous insulators on GaN and silicon carbide", "design": {"channel": "GaN", "host": "Si", "guest": "Tm", "share": 0.3, "nitrogen": 0}, "what": "one cell of amorphous Si₀.₇Tm₀.₃O₁.₈₅", "formula": "Tm12O74Si28", "method": "Quenched from the melt with the learned potential PET-MAD, which also gave the vibrations, and relaxed with its cell in r²SCAN (our DFT code). The gap with vibrations is from one snapshot, so its difference from the gap at rest is noisy. A gap is at Γ. It passes over one filled level for every 20 anions, and up to as many empty ones that are spread over fewer than ten atoms. The optical permittivity is from r²SCAN in VASP.", "check_against_measurements": {"summary": "Barriers for holes were compared with 18 photoemission values from three groups, mostly of simple oxides on GaN. A change of insulator within one group's values was 0.63 eV off, against 1.03 eV for predicting no change, but among the metal oxides alone it was hardly better than predicting no change. Barriers for electrons failed the same check (1.6 eV off, no better than no change), and oxynitrides, the interface's own dipole and the other properties are unchecked.", "properties": {"barrier for holes": {"bar": "missed, with an error in a change of 0.63 eV, where 0.5 was allowed and predicting no change gives 1.03", "least_change_taken_as_resolved": "0.65 eV"}}, "failed": {"barrier for electrons": "an error in a change of 1.63 eV, against a bar of 0.50 and 1.60 for predicting no change"}}, "known_limit": "Against 12 measured cases on GaN and SiC, ten of this method's conduction edges were within about 0.8 eV, as often high as low. MgO's was about 3 eV too low, and that of an oxide of Al and Ti 1.5 eV too high. So a change in the barrier for electrons between insulators was no better than predicting none. Where our DFT code holds a lanthanide's 4f shell in the core, it uses pslibrary's PAW files with an added f projector. That projector was set by agreement with VASP, so a repeat in VASP isn't wholly independent.", "caveats": ["The learned potential treated Tm as Lu. DFT has Tm with its 4f shell in the core, so the edges leave out any 4f levels.", "By our own rule, a cell is partly crystallised if its cations' strongest Bragg peak is over half a perfect crystal's. Glassy ones have 0.15 to 0.4 of it, and some lie between.", "The hybrid's gaps of these glasses can miss those of real films by about 2 eV either way. Silica's is 9.9 eV against a measured 8.9 (Afanas'ev and Stesmans, 2000), and MgO's barriers on GaN are 2.3 eV for holes and 0.1 for electrons, against a measured 1.2 and 2.8 (Supardan and colleagues, 2019)."], "quench_ps": 13.8, "partly_crystallised": false, "density_g_cm3": 3.984, "optical_permittivity_zz": 2.508, "gap_ev": {"r2scan": 5.109, "hse06": 6.23, "dielectric_dependent_pbe0": 8.468, "dielectric_dependent_pbe0_with_vibrations": 8.114}, "cations": {"Si": {"anions_around": 4.071, "median_bond_angstrom": 1.63}, "Tm": {"anions_around": 6.0, "median_bond_angstrom": 2.257}}, "largest_force_left_ev_angstrom": 0.052, "structure_from_learned_potential": {"lattice_angstrom": [[11.818, 0.0, 0.0], [0.0, 11.818, 0.0], [0.0, 0.0, 11.818]], "sites_fractional": [["O", 0.3431, 0.6353, 0.7168], ["O", 0.6485, 0.1618, 0.9292], ["O", 0.8399, 0.8372, 0.9919], ["Si", 0.5982, 0.2811, 0.1993], ["O", 0.4437, 0.0607, 0.6327], ["Tm", 0.488, 0.1624, 0.8009], ["Si", 0.6858, 0.7102, 0.7853], ["O", 0.0861, 0.5987, 0.1633], ["Tm", 0.8768, 0.93, 0.8376], ["O", 0.4723, 0.8944, 0.4392], ["O", 0.0125, 0.3126, 0.5844], ["O", 0.641, 0.1493, 0.6937], ["O", 0.7708, 0.2964, 0.7909], ["O", 0.1202, 0.5345, 0.3668], ["O", 0.2064, 0.1007, 0.3821], ["Tm", 0.7339, 0.6842, 0.3153], ["Si", 0.607, 0.9127, 0.4209], ["Tm", 0.0734, 0.8727, 0.6166], ["O", 0.6338, 0.9619, 0.0355], ["Tm", 0.9322, 0.3138, 0.9212], ["O", 0.0228, 0.4336, 0.0046], ["Si", 0.1744, 0.8429, 0.2029], ["Si", 0.1126, 0.0189, 0.9006], ["Si", 0.9883, 0.5298, 0.0883], ["O", 0.3263, 0.7205, 0.9147], ["O", 0.2693, 0.1899, 0.1869], ["O", 0.507, 0.6269, 0.5686], ["O", 0.9664, 0.1719, 0.4061], ["Si", 0.679, 0.3012, 0.9027], ["O", 0.4552, 0.0903, 0.9872], ["O", 0.9472, 0.2141, 0.0662], ["O", 0.1128, 0.1528, 0.8716], ["Si", 0.2389, 0.3212, 0.2207], ["O", 0.5419, 0.3538, 0.1012], ["O", 0.2402, 0.7649, 0.2917], ["O", 0.3073, 0.3638, 0.3365], ["Tm", 0.4, 0.369, 0.9903], ["O", 0.0292, 0.8553, 0.4495], ["Si", 0.1995, 0.2314, 0.7958], ["O", 0.0633, 0.7089, 0.6587], ["O", 0.2186, 0.1872, 0.6708], ["Si", 0.7633, 0.8215, 0.6316], ["O", 0.7351, 0.6651, 0.9028], ["O", 0.0397, 0.8478, 0.2252], ["O", 0.8694, 0.3548, 0.4189], ["Tm", 0.5892, 0.1705, 0.5189], ["Si", 0.3295, 0.7598, 0.0441], ["Si", 0.5935, 0.0874, 0.0338], ["Si", 0.2941, 0.6081, 0.8429], ["O", 0.2577, 0.9447, 0.6296], ["O", 0.8282, 0.1958, 0.5898], ["O", 0.3509, 0.5024, 0.8999], ["Tm", 0.4304, 0.78, 0.3065], ["O", 0.6129, 0.151, 0.1523], ["Si", 0.7355, 0.3866, 0.3866], ["Si", 0.3725, 0.9808, 0.9532], ["O", 0.5103, 0.2672, 0.3057], ["O", 0.4837, 0.4492, 0.4353], ["O", 0.3606, 0.6278, 0.3947], ["O", 0.1066, 0.336, 0.7879], ["O", 0.556, 0.6728, 0.7779], ["O", 0.756, 0.6853, 0.6666], ["O", 0.3219, 0.2473, 0.8588], ["O", 0.3832, 0.6814, 0.1411], ["Si", 0.0188, 0.5666, 0.2889], ["Si", 0.1931, 0.0903, 0.2494], ["O", 0.9795, 0.4983, 0.7301], ["O", 0.1544, 0.4943, 0.6314], ["O", 0.9099, 0.6217, 0.0271], ["O", 0.7663, 0.3562, 0.9881], ["O", 0.7325, 0.5186, 0.3716], ["Tm", 0.2889, 0.1129, 0.5328], ["O", 0.689, 0.8426, 0.5186], ["Si", 0.0881, 0.5907, 0.7124], ["O", 0.1574, 0.6021, 0.8305], ["Tm", 0.9471, 0.2736, 0.2553], ["O", 0.8557, 0.0407, 0.1581], ["O", 0.8468, 0.0961, 0.7948], ["Tm", 0.7479, 0.9041, 0.1607], ["O", 0.4164, 0.2411, 0.4955], ["O", 0.0622, 0.9411, 0.8004], ["O", 0.5506, 0.3308, 0.8617], ["O", 0.942, 0.6716, 0.333], ["O", 0.8365, 0.8466, 0.3179], ["Si", 0.4281, 0.3326, 0.3937], ["O", 0.4057, 0.976, 0.8181], ["O", 0.6624, 0.3214, 0.4787], ["Si", 0.9686, 0.0833, 0.103], ["O", 0.0129, 0.0062, 0.9964], ["Si", 0.7744, 0.1789, 0.7154], ["O", 0.2353, 0.9675, 0.2052], ["O", 0.2376, 0.9977, 0.9518], ["O", 0.7367, 0.7109, 0.1346], ["O", 0.6471, 0.041, 0.4239], ["O", 0.1078, 0.3312, 0.2449], ["Si", 0.9665, 0.8145, 0.3388], ["Si", 0.0628, 0.4006, 0.6726], ["Si", 0.3852, 0.943, 0.68], ["Si", 0.9199, 0.2517, 0.502], ["O", 0.2868, 0.413, 0.1308], ["Si", 0.4812, 0.5846, 0.4416], ["O", 0.7197, 0.3198, 0.2597], ["O", 0.6224, 0.8542, 0.2942], ["O", 0.4486, 0.825, 0.6632], ["O", 0.7056, 0.8513, 0.7641], ["O", 0.5597, 0.6566, 0.3559], ["O", 0.8841, 0.8817, 0.6516], ["Tm", 0.2589, 0.5739, 0.2564], ["Si", 0.4613, 0.6896, 0.6793], ["O", 0.9326, 0.4805, 0.2137], ["O", 0.0629, 0.1018, 0.2027], ["Si", 0.8046, 0.7069, 0.0153], ["O", 0.1996, 0.7942, 0.0763], ["O", 0.4042, 0.8784, 0.0359]]}, "structure_after_r2scan": {"lattice_angstrom": [[11.946, -0.575, -0.109], [-0.575, 12.201, 0.372], [-0.109, 0.372, 11.47]], "sites_fractional": [["O", 0.3227, 0.6856, 0.7848], ["O", 0.6495, 0.161, 0.9333], ["O", 0.8348, 0.8325, 0.0003], ["Si", 0.607, 0.288, 0.1653], ["O", 0.4385, 0.0562, 0.6113], ["Tm", 0.5031, 0.1488, 0.7761], ["Si", 0.6721, 0.7189, 0.7972], ["O", 0.0786, 0.6095, 0.1763], ["Tm", 0.8838, 0.939, 0.8455], ["O", 0.5115, 0.9423, 0.4413], ["O", 0.0217, 0.355, 0.5563], ["O", 0.6475, 0.1421, 0.6628], ["O", 0.774, 0.2828, 0.7847], ["O", 0.11, 0.5334, 0.3859], ["O", 0.132, 0.0384, 0.4056], ["Tm", 0.7141, 0.6768, 0.3335], ["Si", 0.6422, 0.9267, 0.4126], ["Tm", 0.073, 0.8599, 0.635], ["O", 0.6205, 0.9645, 0.0613], ["Tm", 0.9233, 0.3487, 0.8927], ["O", 0.0007, 0.4428, 0.0293], ["Si", 0.1886, 0.8658, 0.2365], ["Si", 0.1267, 0.0243, 0.8927], ["Si", 0.9763, 0.5437, 0.1003], ["O", 0.2982, 0.6442, 0.0151], ["O", 0.2437, 0.1898, 0.2873], ["O", 0.4457, 0.5978, 0.6238], ["O", 0.964, 0.2475, 0.37], ["Si", 0.6731, 0.3015, 0.9044], ["O", 0.4558, 0.0707, 0.972], ["O", 0.9593, 0.2251, 0.0261], ["O", 0.1441, 0.1496, 0.841], ["Si", 0.2735, 0.3105, 0.2164], ["O", 0.5842, 0.3322, 0.0305], ["O", 0.2747, 0.842, 0.3407], ["O", 0.3449, 0.3869, 0.3136], ["Tm", 0.4169, 0.3454, 0.9389], ["O", 0.0065, 0.8099, 0.481], ["Si", 0.2211, 0.2257, 0.7462], ["O", 0.0462, 0.7049, 0.7222], ["O", 0.2168, 0.1811, 0.6199], ["Si", 0.7681, 0.8278, 0.6424], ["O", 0.7191, 0.6621, 0.9147], ["O", 0.0559, 0.8302, 0.2572], ["O", 0.8311, 0.3824, 0.4399], ["Tm", 0.5788, 0.1289, 0.4847], ["Si", 0.3291, 0.7509, 0.0884], ["Si", 0.585, 0.0837, 0.0396], ["Si", 0.285, 0.5922, 0.8893], ["O", 0.2527, 0.9355, 0.616], ["O", 0.8492, 0.2097, 0.582], ["O", 0.3561, 0.4903, 0.8862], ["Tm", 0.4352, 0.7837, 0.3631], ["O", 0.5854, 0.1536, 0.1556], ["Si", 0.72, 0.3846, 0.3571], ["Si", 0.3729, 0.9603, 0.9387], ["O", 0.5146, 0.3342, 0.2439], ["O", 0.4793, 0.4431, 0.4713], ["O", 0.3509, 0.6106, 0.4194], ["O", 0.1593, 0.3398, 0.7418], ["O", 0.5389, 0.6982, 0.7969], ["O", 0.7349, 0.6942, 0.6759], ["O", 0.3484, 0.2348, 0.8015], ["O", 0.3882, 0.7019, 0.2043], ["Si", 0.0114, 0.569, 0.3049], ["Si", 0.1489, 0.0843, 0.2744], ["O", 0.9947, 0.4686, 0.7476], ["O", 0.154, 0.5388, 0.6378], ["O", 0.8951, 0.627, 0.0407], ["O", 0.7741, 0.3786, 0.961], ["O", 0.6945, 0.5081, 0.3303], ["Tm", 0.2816, 0.1019, 0.4925], ["O", 0.7049, 0.8607, 0.5238], ["Si", 0.0856, 0.5875, 0.7453], ["O", 0.1506, 0.5696, 0.869], ["Tm", 0.9907, 0.3106, 0.1976], ["O", 0.852, 0.0397, 0.1146], ["O", 0.8379, 0.0874, 0.7806], ["Tm", 0.7511, 0.8964, 0.1577], ["O", 0.426, 0.2184, 0.4393], ["O", 0.0644, 0.9436, 0.8023], ["O", 0.5619, 0.3147, 0.8196], ["O", 0.9272, 0.655, 0.345], ["O", 0.8415, 0.8316, 0.316], ["Si", 0.474, 0.3407, 0.3817], ["O", 0.4066, 0.957, 0.8014], ["O", 0.6174, 0.3086, 0.4281], ["Si", 0.9679, 0.1004, 0.0781], ["O", 0.0281, 0.0237, 0.9904], ["Si", 0.7787, 0.1785, 0.7017], ["O", 0.1998, 0.9969, 0.1949], ["O", 0.244, 0.9849, 0.9435], ["O", 0.7211, 0.7053, 0.1457], ["O", 0.6993, 0.0496, 0.3943], ["O", 0.1622, 0.3789, 0.2076], ["Si", 0.9618, 0.7927, 0.3541], ["Si", 0.0863, 0.4171, 0.657], ["Si", 0.3804, 0.9347, 0.6611], ["Si", 0.917, 0.2922, 0.4842], ["O", 0.3261, 0.3004, 0.092], ["Si", 0.4616, 0.5701, 0.4876], ["O", 0.7281, 0.3204, 0.2318], ["O", 0.6263, 0.8432, 0.3053], ["O", 0.4316, 0.8188, 0.6355], ["O", 0.7104, 0.8548, 0.7732], ["O", 0.5585, 0.66, 0.4331], ["O", 0.8929, 0.8795, 0.6673], ["Tm", 0.2545, 0.5421, 0.2818], ["Si", 0.4338, 0.6973, 0.7062], ["O", 0.9292, 0.4784, 0.2297], ["O", 0.0469, 0.1315, 0.1944], ["Si", 0.7917, 0.7038, 0.0281], ["O", 0.2161, 0.803, 0.1211], ["O", 0.4008, 0.8497, 0.0107]]}, "run_times": ["r²SCAN and HSE06 on the channel's crystal in our DFT code (4 atoms): 11 s on 16 vCPUs (Intel Xeon).", "melt, quench and vibrations of the glass with PET-MAD, 6 runs (114 atoms): 1,681 to 2,098 s each on 4 vCPUs (AMD EPYC, Intel Xeon).", "r²SCAN relaxation of the glass in our DFT code, 6 runs (114 atoms): 259 to 914 s each on 16 vCPUs (AMD EPYC, Intel Xeon).", "levels of the glass in our DFT code, once with HSE06 and twice with dielectric-dependent PBE0, 6 runs (114 atoms): 216 to 539 s each on 16 vCPUs (AMD EPYC, Intel Xeon).", "melt and quench of the insulator on the channel with PET-MAD, 10 runs (291 atoms): 1,097 to 1,828 s each on 16 vCPUs (AMD EPYC, Intel Xeon).", "r²SCAN relaxation of the stack in our DFT code, 10 runs (381 atoms): 463 to 1,417 s each on 16 vCPUs (AMD EPYC, Intel Xeon)."]}